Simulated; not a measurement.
{"formula": "Sc4Hf2Al3N3", "space_group": "C2/c", "property": "orbital make-up of the electronic states", "method": {"name": "r²SCAN, with Löwdin's projections of the states", "program": "our DFT code", "known_error": "In our tests on 61 crystals, our DFT code and VASP agreed within 0.05 eV on a centre and 1 point on a share nine times in ten, but another choice of orbitals often changes a share by 10 to 60% of itself, and typically moves a centre by 0.1 eV, or by 0.3 for an early metal's d and 0.7 for a metal's p."}, "notes": ["Our DFT code projects the states on free atoms' orbitals, made orthogonal by Löwdin's method, and our own script averages over energy, so counts and shares are approximate.", "A shell's centre is the mean energy of the middle 80% of its filled states, over all its element's atoms, and its marks are the means around their 10% and 90% points. Its count includes its share of the bonds, so a formally empty shell has one too.", "What a shell has below the lowest energy that is counted, as in the 2s bands of N, O and F, is left out, so its count can be short.", "Energies are from the Fermi level, and states are counted down to −12 eV. A shell may have gaps between its marks, so its centre is a mean and needn't be a level. Weight in a distant band can pull a mark far out, and the centre too.", "Densities of states are of both spins, and are converged to about 5%, except beside narrow peaks and in dips. Those at the Fermi level are averaged over about 0.1 eV, so beside a steep edge they take in its tail.", "The rest of the states lies in shells that aren't named, such as most elements' outer s, or in no orbital, as between the atoms. Most metals' empty p shells aren't projected on, so their neighbours' counts and shares take in part of that weight.", "The d shell of Sc is wide enough to take in part of the neighbours' states, so its weight in the filled states and at the Fermi level can be too high.", "These states are calculated without spin–orbit coupling, which would split Hf 5d."], "structure": {"cell": {"a": 9.63, "b": 5.562, "c": 14.68, "beta": 102.68}, "sites": [["Sc", "8f", 0.112, 0.0798, 0.0867], ["Sc", "8f", 0.2194, 0.0857, 0.4133], ["Hf", "8f", 0.0573, 0.4148, 0.9162], ["Al", "4e", 0, 0.9003, 0.25], ["Al", "8f", 0.1583, 0.425, 0.2494], ["N", "4c", 0.25, 0.25, 0], ["N", "8f", 0.0816, 0.2552, 0.5]], "relaxed_in": "r²SCAN", "starting_structure": "a calculated one from the Open Quantum Materials Database"}, "values": {"filled_shells": {"Sc 3d": {"electrons_per_atom": 1.7, "centre_eV": -2.22, "lower_mark_eV": -5.3, "upper_mark_eV": -0.3}, "Hf 5d": {"electrons_per_atom": 2.7, "centre_eV": -2.75, "lower_mark_eV": -5.5, "upper_mark_eV": -0.4}, "Al 3p": {"electrons_per_atom": 2.3, "centre_eV": -2.2, "lower_mark_eV": -5.8, "upper_mark_eV": -0.6}, "N 2p": {"electrons_per_atom": 4.1, "centre_eV": -4.59, "lower_mark_eV": -5.7, "upper_mark_eV": -3.6}}, "states_at_the_fermi_level_per_eV_per_atom": 0.35, "mean_states_per_eV_per_atom_in_ranges_from_the_fermi_level": {"−1.5 to 0 eV": 0.56, "−0.3 to 0 eV": 0.45, "0 to 0.3 eV": 0.29, "0 to 1.5 eV": 0.35}, "shares_at_the_fermi_level_percent": {"Sc 3d": 49, "Hf 5d": 28, "Al 3p": 13, "N 2p": 3, "the rest": 7}, "states_at_the_fermi_level_per_eV_per_atom_of_its_element": {"Sc 3d": 0.51, "Hf 5d": 0.58, "Al 3p": 0.19, "N 2p": 0.04}}, "ground_state": {"method": "r²SCAN", "program": "our DFT code", "energy_above_hull_meV_per_atom": 119, "magnetic_order": "none"}, "notes_on_the_results": {"notes": ["Within 1.5 eV of the Fermi level the density of states, per eV and atom and averaged over about 0.1 eV, is highest (0.79) at −0.85 eV. It stays above half of that from −1.53 to −0.03 eV, which reaches beyond those 1.5 eV. Within 1.5 eV of the Fermi level it is lowest (0.28) at +0.15 eV."]}, "run_times": {"this_property": ["Our DFT code, r²SCAN single point with density of states (24 atoms, 8×8×8 k-mesh, 14×14×14 k-mesh for the density of states): 5.4 min on 16 vCPUs (Intel Xeon)."]}}